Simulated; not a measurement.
{"formula": "CoFeF6", "space_group": "P-1", "property": "quasiparticle band gap", "method": {"name": "G₀W₀ from r²SCAN, without phonons or spin–orbit coupling, but for the values that name the coupling", "program": "VASP 6.6.1", "known_error": "In our tests on 16 magnetic insulators of 3d metals, G₀W₀ from r²SCAN missed the measured gap, mostly an optical one, by 0.35 eV on average and by 1.1 at worst, and was usually too narrow."}, "notes": ["The least direct gap is taken within one spin.", "Excitations within a partly filled d shell can absorb light far below this gap.", "VASP gives the quasiparticle levels, in the ground state's magnetic order, and our own scripts extrapolate them in k-points and basis and interpolate them between k-points.", "Coordinates of k are in the reciprocal axes of the conventional cell.", "The remaining notes are on the crystal's structure and ground state.", "r²SCAN+U can choose the wrong magnetic order, or give one to a crystal that really has none.", "With a U, an order of the d orbitals can distort a crystal far more than it really does."], "caution": "Some of these results are doubtful; see the notes after them.", "values": {"band_gap_eV": 2.77, "gap_type": "indirect, but nearly direct", "valence_top_at": "near k = (0, 0.12, −0.17)", "conduction_bottom_at": "zone-boundary point k = (0.5, 0.5, 0)", "least_direct_gap_eV": 2.81, "least_direct_gap_at": "zone-boundary point k = (0.5, 0.5, 0)", "numerical_error_eV": 0.16, "band_gap_with_spin_orbit_eV": 2.76, "band_gap_in_r²SCAN_eV": 0.93, "distance_between_the_two_spins'_valence_tops_eV": 1.27, "distance_between_the_two_spins'_conduction_bottoms_eV": 1.34, "quasiparticle_weight_at_valence_top": 0.62, "quasiparticle_weight_at_conduction_bottom": 0.59}, "structure": {"cell": {"a": 5.015, "b": 5.047, "c": 5.318, "alpha": 62.34, "beta": 62.09, "gamma": 60.72}, "sites": [["Co", "1a", 0, 0, 0], ["Fe", "1h", 0.5, 0.5, 0.5], ["F", "2i", 0.1357, 0.3572, 0.7534], ["F", "2i", 0.2448, 0.8586, 0.2522], ["F", "2i", 0.3641, 0.7505, 0.7486]], "relaxed_in": "r²SCAN+U (U = 2.3 eV on Co and 2.5 eV on Fe)", "starting_structure": "a calculated one from the Open Quantum Materials Database"}, "ground_state": {"method": "r²SCAN+U", "program": "our DFT code", "energy_above_hull_meV_per_atom": 2, "band_gap_eV": 2.28, "magnetic_order": "ferrimagnetic"}, "notes_on_the_results": {"notes": ["The d orbitals of Co and Fe are filled as in the ground state, but neither r²SCAN nor G₀W₀ has a U.", "Both edges belong to the majority spin.", "Other k-points, in another valley or along a flat band, lie so near an edge in energy that whether the gap is direct is too close to tell.", "The valence top of the majority spin lies 1.27 eV above the other spin's, and the conduction bottom of the majority spin lies 1.34 eV below the other spin's. The two bottoms lie 1.48 eV apart in r²SCAN+U and 1.23 eV apart in r²SCAN.", "By their charge within the atoms' spheres, at the nearest k-points that were calculated, the states at the top are 67% Co d and 20% F p, and those at the bottom 81% Co d and 12% F p. Those at the other spin's bottom are 85% Fe d. In these runs r²SCAN's own gap is 0.93 eV, and these two states lie 0.96 eV apart in it. The electrons' permittivity ε∞, in the RPA on r²SCAN's orbitals, is 3.5 on the finest mesh, and 3.7 on the one before. The quasiparticles' weights Z are 0.62 at the top and 0.59 at the bottom.", "Convergence: meshes of 8 and 12 k-points, with the screening and the empty bands cut off at 100 eV, put the two edge states 2.94 eV apart. Extrapolating the mesh changes that by +0.05 eV, and extrapolating the basis by −0.23 eV. These steps are numerical, and only their sum is G₀W₀'s gap. The basis's effect was found by G₀W₀ from r²SCAN+U on a coarse mesh, with cutoffs of up to 400 eV, and carried to these states by a fit on their orbitals. The gap's numerical error is about ±0.16 eV, mostly from the basis. The error of the conduction bottoms' distance is about ±0.18 eV.", "With spin–orbit coupling and the spins along c, the gap is 2.76 eV and the two spins' conduction bottoms lie 1.34 eV apart. The shifts are those of like states in self-consistent r²SCAN+U, at the edges' k-points and others near them in energy. That run has a U of 4 eV, starts from the collinear filling of the d orbitals, and tries no other.", "With a weight Z as low as 0.59 the one-step correction is unreliable, which the numerical error doesn't cover. The basis's effect was found from orbitals whose gap on the coarse mesh is 2.4 eV, far from r²SCAN's. In our tests on three fluorides of Cu and Cr with such a difference, that effect was wrong by up to 0.6 eV, in either direction. The numerical error allows only 0.1 eV for this.", "The remaining notes are on the crystal's structure and ground state.", "The crystal's relaxation began in space group R-3 with 8 atoms in the primitive cell, and didn't keep that symmetry."]}, "run_times": {"this_property": ["Our DFT code, r²SCAN+U single point with band energies (8 atoms, 448 k-points, bands at 4 k-points, spin-polarised): 15 s on 16 vCPUs (Intel Xeon)."]}}